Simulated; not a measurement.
{"material": "HfO2 with Al on 12.5% of the cation sites and compensating vacancies on 3.12% of the O sites, as a (001) film at +2% biaxial strain", "series": ["HfO2 with 2n Al on cation sites and n anion vacancies, in a cell of 32 formula units, as a (001) film at +2% strain: the number n changes", "Fluorite oxides with 4 Al on cation sites and 2 anion vacancies, in a cell of 32 formula units, as a (001) film at +2% strain: the host changes", "HfO2 with 4 Al on cation sites and 2 anion vacancies, in a cell of 32 formula units, as a (001) film: the strain changes", "HfO2 with 4 X on cation sites and 2 anion vacancies, in a cell of 32 formula units, as a (001) film at +2% strain: the element X changes"], "method": "Plane-wave PAW DFT in our DFT code, with static nuclei, in a neutral periodic cell of 32 formula units, Hf28Al4O62. Structures were searched with the learned potential PET-MAD, which also proposed the steps, and relaxed on r²SCAN+rVV10's forces at the k-point (¼, ¼, ¼). Values in r²SCAN, PBEsol and LDA are each relaxed again in that functional, on its own lattice, and HSE06's are single points on the r²SCAN+rVV10 structures. Energies, gaps and charges are taken on four k-points that include Γ, after a search for lower electronic states, which also tries spin in the main method, and in the others if the gap is narrow. A gap is between the last filled and the first empty level there, a defect's included. The smooth cutoff is centred at 570 eV, or 510 eV in HSE06. The film is a bulk cell with no surfaces, whose plane is held at this strain from the same composition's stress-free polar phase (positive is tensile). It can stretch and shear out of that plane. The polar phase's long axis is a, its polar and spacer layers alternate along b, and its polar axis is c. Space groups are those of the pure oxides. Each phase was tested for a plateau by relaxing its atoms further, towards 0.001 eV/Å, and then its cell if they moved, and any fall of over 0.5 meV per formula unit was kept. The cations are in one fixed quasi-random arrangement. Coordinations are Hoppe's effective ones, with their weighted bond lengths. PET-MAD tried each compensating vacancy or guest anion on each site in turn, separately in each stress-free phase. With several such vacancies that reaches only a few of their arrangements, so a phase's lowest one may lie several to tens of meV per formula unit under the one that is given. The search for the tetragonal phase leans against forms in which Hf and Zr lose their eighth bond, and of two searches for a sevenfold phase, one that keeps it whole is preferred to one that half collapses. Each rival phase is clamped to the same plane, in the lowest of the orientations that fit it best. The polar phase has the film's named orientation, and is listed again in its own lowest one, which is the fair match for its rivals. Lattices are in the first one's axes. The orientations that are tried follow the pure phase's shape and symmetry, so with dopants or vacancies an untried one can lie lower. The other methods keep the main one's orientations, which needn't be their lowest, as the functionals differ in how far they favour a denser one. A phase that wasn't found may last in an orientation that fits less well. Two cells' levels are lined up by the mean electrostatic potential at their O atoms. There is no vibrational, surface or interface energy.", "known_errors": ["The checks against measurements give mean differences, for r²SCAN+rVV10 unless another method is named. Our marks were set beforehand. A value's is in brackets, and changes between compositions or stresses have to be within 50% of their size, with 80% going the right way.", "The polar phase's lattice constants, against measured ones of HfO2 with Ce, Y or Zr and of ZrO2: 0.6% off on 16 values (mark 1%). This met our marks.", "The HSE06 gap, against a film of Hf0.5Zr0.5O2: 6% too high on 1 value (mark 10%). This met our marks.", "The tetragonal phase's energy over the monoclinic's at 0 K, against the heats of that change in hot HfO2 and ZrO2: 28% too high on 2 values (mark 30%); the change is 98% off. This missed our marks.", "Whether the dopants with which one lab found a high remanent polarisation (Y, La, Sr, Ba, Nd, Sm and Er) favour polar over monoclinic HfO2, at 6.25%, more than those with a low one (Al, Ga, In, Mg, Co and Ni): 42 of 42 pairs go the right way. This met our marks. The order within either group wasn't tested.", "Which way HfO2's phases move with more Y, Sr, Ba, Mg or Ce, against experiment: 5 of 6 go the right way. This met our marks. The wrong one is Mg's.", "Other dopants weren't checked, nor the effects of vacancies or strain.", "VASP's r²SCAN+rVV10 differs by 6% on 23 energies (of 36 meV per formula unit on average).", "In undoped crystals, on 33 energies (of 47 meV per formula unit on average), the differences from the RPA are 6% for r²SCAN+rVV10, 33% for r²SCAN, 13% for PBEsol, 35% for LDA and 50% for HSE06.", "A doped cell's stress-free phases are searched twice, the second time harder. So a lower form may remain.", "Another quasi-random arrangement of the dopants changed 84 energies between phases by 24% on average, and 28 meV per formula unit at most."], "doubts": ["Some of these results are doubtful; see the notes after them."], "energy_over_the_polar_phase_meV_per_formula_unit": {"monoclinic (P2₁/c)": {"r²SCAN+rVV10": -70.1, "PBEsol": -80.8, "LDA": -78.1, "HSE06": -77.9, "methods_agree_on_the_sign": "yes among these, but the polar phase isn't kept in r²SCAN"}, "antipolar orthorhombic (Pbca)": {"r²SCAN+rVV10": 21.2, "PBEsol": 18.9, "LDA": 7.2, "HSE06": 41.3, "methods_agree_on_the_sign": "yes among these, but the polar phase isn't kept in r²SCAN"}, "tetragonal (P4₂/nmc)": {"r²SCAN+rVV10": -57.3, "PBEsol": -53.2, "LDA": -56.5, "HSE06": -60.2, "methods_agree_on_the_sign": "yes among these, but the polar phase isn't kept in r²SCAN"}, "best-oriented polar": {"r²SCAN+rVV10": -19.1, "PBEsol": -17.5, "LDA": -15.1, "HSE06": -17.1, "methods_agree_on_the_sign": "yes among these, but the polar phase isn't kept in r²SCAN"}}, "lowest_of_these": {"r²SCAN+rVV10": "monoclinic", "PBEsol": "monoclinic", "LDA": "monoclinic", "HSE06": "monoclinic"}, "changes": {"from": "HfO2 with Al on 12.5% of the cation sites and compensating vacancies on 3.12% of the O sites, as a (001) film at 0% biaxial strain", "the monoclinic (P2₁/c) phase's energy over that of the polar phase in the film's named orientation, in meV per formula unit": {"r²SCAN+rVV10": -20.4, "PBEsol": -19.4, "LDA": -18.3, "HSE06": -20.5, "methods_agree_on_the_sign": "yes among these, but the polar phase isn't kept in r²SCAN", "note": "In the other case a lower cell wasn't counted."}, "the antipolar orthorhombic (Pbca) phase's energy over that of the polar phase in the film's named orientation, in meV per formula unit": {"r²SCAN+rVV10": 15.8, "PBEsol": 14.1, "LDA": 11.1, "HSE06": 23.8, "methods_agree_on_the_sign": "yes among these, but the polar phase isn't kept in r²SCAN", "note": "In the other case a lower cell wasn't counted."}, "the tetragonal (P4₂/nmc) phase's energy over that of the polar phase in the film's named orientation, in meV per formula unit": {"r²SCAN+rVV10": -16.2, "PBEsol": -13.1, "LDA": -11.2, "HSE06": -14.4, "methods_agree_on_the_sign": "yes among these, but the polar phase isn't kept in r²SCAN", "note": "In the other case the tetragonal cell has lost many of its eighth bonds, and a lower cell wasn't counted."}, "the best-oriented polar phase's energy over that of the polar phase in the film's named orientation, in meV per formula unit": {"r²SCAN+rVV10": -19.1, "PBEsol": -17.5, "LDA": -15.1, "HSE06": -17.1, "methods_agree_on_the_sign": "yes among these, but the polar phase isn't kept in r²SCAN", "note": "In the other case a lower cell wasn't counted."}, "the polar phase's gap, in eV": {"r²SCAN+rVV10": -0.03, "PBEsol": -0.01, "LDA": 0.01, "HSE06": -0.04, "methods_agree_on_the_sign": "too close to tell among these, but the polar phase isn't kept in r²SCAN", "note": "In the other case a lower cell wasn't counted."}, "the polar phase's last filled and first empty levels, in eV": {"HSE06": [-0.02, -0.07]}}, "phases": {"polar orthorhombic (Pca2₁)": {"search": "PET-MAD relaxed 17 starts, of which 16 kept this phase, and r²SCAN+rVV10 refined 3.", "r²SCAN+rVV10": {"a_b_c_A": [5.353, 5.073, 4.977], "angles_deg": [90.4, 90.1, 90.0], "volume_per_cation_site_A3": 33.78, "by_element": {"Al": {"coordination": 4.9, "bond_A": 1.894, "bader_charge_e": 2.58}, "Hf": {"coordination": 6.1, "bond_A": 2.117, "bader_charge_e": 2.73}, "O": {"coordination": 3.0, "bond_A": 2.083, "bader_charge_e": -1.4}}, "mean_anion_shifts_from_fluorite_A": {"tetragonal_along_a": 0.413, "polar_along_c": 0.176, "antipolar_along_c": 0.283}, "mean_stress_in_the_plane_GPa": 7.0, "rms_shift_from_the_pure_phase_A": 0.26}, "PBEsol": {"a_b_c_A": [5.348, 5.076, 4.974], "angles_deg": [90.4, 90.2, 90.0]}, "LDA": {"a_b_c_A": [5.286, 5.035, 4.921], "angles_deg": [90.5, 89.8, 90.0]}, "gap_eV": {"r²SCAN+rVV10": 4.31, "PBEsol": 3.85, "LDA": 3.82, "HSE06": 5.46}, "lowest_sites_found": [{"what": "anion vacancy", "bonded_sites": ["Al", "Hf", "Hf", "Hf"], "nearest_dopant_A": 2.1, "nearest_vacancy_A": 6.1}, {"what": "anion vacancy", "bonded_sites": ["Al", "Al", "Hf", "Hf"], "nearest_dopant_A": 2.1, "nearest_vacancy_A": 6.1}]}, "monoclinic (P2₁/c)": {"search": "PET-MAD relaxed 26 starts, of which 26 kept this phase, and r²SCAN+rVV10 refined 3.", "r²SCAN+rVV10": {"a_b_c_A": [5.353, 5.073, 5.04], "angles_deg": [89.6, 98.2, 90.0], "volume_per_cation_site_A3": 33.86, "by_element": {"Al": {"coordination": 4.8, "bond_A": 1.883, "bader_charge_e": 2.59}, "Hf": {"coordination": 6.4, "bond_A": 2.114, "bader_charge_e": 2.72}, "O": {"coordination": 3.2, "bond_A": 2.083, "bader_charge_e": -1.39}}, "mean_stress_in_the_plane_GPa": 1.7}, "r²SCAN": {"a_b_c_A": [5.383, 5.082, 5.054], "angles_deg": [89.5, 98.0, 90.0]}, "PBEsol": {"a_b_c_A": [5.348, 5.076, 5.039], "angles_deg": [89.6, 98.7, 90.0]}, "LDA": {"a_b_c_A": [5.286, 5.035, 4.991], "angles_deg": [89.4, 99.3, 90.0]}, "gap_eV": {"r²SCAN+rVV10": 4.23, "r²SCAN": 4.27, "PBEsol": 3.74, "LDA": 3.79, "HSE06": 5.35}, "last_filled_and_first_empty_levels'_shifts_from_the_polar_phase_eV": {"HSE06": [0.09, -0.02]}, "lowest_sites_found": [{"what": "anion vacancy", "bonded_sites": ["Al", "Al", "Hf", "Hf"], "nearest_dopant_A": 2.1, "nearest_vacancy_A": 2.9}, {"what": "anion vacancy", "bonded_sites": ["Al", "Hf", "Hf"], "nearest_dopant_A": 2.1, "nearest_vacancy_A": 2.9}]}, "antipolar orthorhombic (Pbca)": {"search": "PET-MAD relaxed 18 starts, of which 18 kept this phase, and r²SCAN+rVV10 refined 2.", "r²SCAN+rVV10": {"a_b_c_A": [5.353, 5.073, 4.864], "angles_deg": [90.2, 90.6, 90.0], "volume_per_cation_site_A3": 33.01, "by_element": {"Al": {"coordination": 5.1, "bond_A": 1.942, "bader_charge_e": 2.59}, "Hf": {"coordination": 6.5, "bond_A": 2.134, "bader_charge_e": 2.72}, "O": {"coordination": 3.3, "bond_A": 2.105, "bader_charge_e": -1.4}}, "mean_stress_in_the_plane_GPa": 8.8}, "r²SCAN": {"a_b_c_A": [5.383, 5.082, 4.901], "angles_deg": [89.9, 91.6, 90.0]}, "PBEsol": {"a_b_c_A": [5.348, 5.076, 4.865], "angles_deg": [90.2, 90.6, 90.0]}, "LDA": {"a_b_c_A": [5.286, 5.035, 4.821], "angles_deg": [90.2, 90.4, 90.0]}, "gap_eV": {"r²SCAN+rVV10": 4.33, "r²SCAN": 4.34, "PBEsol": 3.83, "LDA": 3.76, "HSE06": 5.44}, "last_filled_and_first_empty_levels'_shifts_from_the_polar_phase_eV": {"HSE06": [0.08, 0.06]}, "lowest_sites_found": [{"what": "anion vacancy", "bonded_sites": ["Al", "Hf", "Hf"], "nearest_dopant_A": 2.1, "nearest_vacancy_A": 2.9}, {"what": "anion vacancy", "bonded_sites": ["Al", "Al", "Hf", "Hf"], "nearest_dopant_A": 2.2, "nearest_vacancy_A": 2.9}]}, "tetragonal (P4₂/nmc)": {"search": "PET-MAD relaxed 17 starts, of which 17 kept this phase, and r²SCAN+rVV10 refined 1.", "r²SCAN+rVV10": {"a_b_c_A": [5.353, 5.073, 4.962], "angles_deg": [90.5, 88.3, 90.0], "volume_per_cation_site_A3": 33.67, "by_element": {"Al": {"coordination": 4.2, "bond_A": 1.806, "bader_charge_e": 2.58}, "Hf": {"coordination": 6.2, "bond_A": 2.122, "bader_charge_e": 2.73}, "O": {"coordination": 2.9, "bond_A": 2.069, "bader_charge_e": -1.4}}, "mean_stress_in_the_plane_GPa": 4.7, "rms_shift_from_the_pure_phase_A": 0.4, "share_of_Hf_and_Zr_with_eight_bonds_of_those_that_vacancies_allow": 0.29}, "r²SCAN": {"a_b_c_A": [5.383, 5.082, 4.975], "angles_deg": [90.5, 88.3, 90.0]}, "PBEsol": {"a_b_c_A": [5.348, 5.076, 4.963], "angles_deg": [90.5, 88.2, 90.0]}, "LDA": {"a_b_c_A": [5.286, 5.035, 4.921], "angles_deg": [90.5, 88.2, 90.0]}, "gap_eV": {"r²SCAN+rVV10": 4.63, "r²SCAN": 4.65, "PBEsol": 4.13, "LDA": 4.1, "HSE06": 5.83}, "last_filled_and_first_empty_levels'_shifts_from_the_polar_phase_eV": {"HSE06": [-0.09, 0.28]}, "lowest_sites_found": [{"what": "anion vacancy", "bonded_sites": ["Al", "Hf", "Hf", "Hf"], "nearest_dopant_A": 2.1, "nearest_vacancy_A": 5.7}, {"what": "anion vacancy", "bonded_sites": ["Al", "Al", "Hf", "Hf"], "nearest_dopant_A": 2.0, "nearest_vacancy_A": 5.7}]}, "non-polar orthorhombic (Pbcn)": {"search": "PET-MAD relaxed 1 start, of which 0 kept this phase, and r²SCAN+rVV10 refined 1.", "not_found": "In r²SCAN+rVV10 it distorted past our own limits for counting it as that phase. It ended 0.40 Å rms from the pure Pbcn phase, with 4 atoms over 0.7 Å from its sites, and 48% of the way to the polar phase. That end lies at -48.2 meV per formula unit from the polar phase."}, "best-oriented polar": {"search": "PET-MAD relaxed 18 starts, of which 18 kept this phase, and r²SCAN+rVV10 refined 1.", "r²SCAN+rVV10": {"a_b_c_A": [5.353, 5.073, 4.932], "angles_deg": [90.5, 90.6, 90.0], "volume_per_cation_site_A3": 33.47, "by_element": {"Al": {"coordination": 5.0, "bond_A": 1.885, "bader_charge_e": 2.59}, "Hf": {"coordination": 6.1, "bond_A": 2.109, "bader_charge_e": 2.73}, "O": {"coordination": 3.0, "bond_A": 2.075, "bader_charge_e": -1.4}}, "mean_stress_in_the_plane_GPa": 3.1}, "r²SCAN": {"a_b_c_A": [5.383, 5.082, 4.95], "angles_deg": [90.4, 90.7, 90.0]}, "PBEsol": {"a_b_c_A": [5.348, 5.076, 4.933], "angles_deg": [90.5, 90.6, 90.0]}, "LDA": {"a_b_c_A": [5.286, 5.035, 4.889], "angles_deg": [90.5, 90.4, 90.0]}, "gap_eV": {"r²SCAN+rVV10": 4.33, "r²SCAN": 4.44, "PBEsol": 3.87, "LDA": 3.83, "HSE06": 5.48}, "last_filled_and_first_empty_levels'_shifts_from_the_polar_phase_eV": {"HSE06": [0.0, 0.02]}}}, "r²SCAN+rVV10_structure_of_the_polar_phase": {"cell_A": [[10.705, 0.0, 0.0], [0.0, 10.145, 0.0], [-0.026, -0.073, 9.953]], "fractional_positions": {"Al": "0.0201 0.9822 0.0310; 0.2124 0.5018 0.2624; 0.5638 0.4752 0.4943; 0.4738 0.7696 0.7693", "Hf": "0.0215 0.0081 0.4949; 0.9833 0.2377 0.2358; 0.9674 0.2485 0.7379; 0.0175 0.5073 0.0035; 0.0151 0.5005 0.4995; 0.9802 0.7392 0.2498; 0.9867 0.7587 0.7645; 0.2375 0.0175 0.2432; 0.2503 0.9903 0.7481; 0.2763 0.2662 0.0218; 0.2655 0.2508 0.4995; 0.2321 0.4993 0.7563; 0.2610 0.7462 0.9976; 0.2558 0.7455 0.4797; 0.5081 0.0111 0.0112; 0.5129 0.9964 0.4998; 0.4914 0.2649 0.2646; 0.4796 0.2467 0.7464; 0.5234 0.5200 0.9772; 0.4772 0.7274 0.2476; 0.7291 0.9988 0.2441; 0.7208 0.0048 0.7535; 0.7623 0.2422 0.9953; 0.7668 0.2263 0.4874; 0.7308 0.5062 0.2397; 0.7385 0.5136 0.7413; 0.7641 0.7491 0.9946; 0.7748 0.7479 0.5086", "O": "0.1390 0.1351 0.0990; 0.1121 0.1451 0.3694; 0.1381 0.1393 0.6459; 0.0748 0.4028 0.1741; 0.1797 0.4067 0.4199; 0.0678 0.4041 0.6735; 0.1738 0.4002 0.9232; 0.1476 0.6326 0.1251; 0.0941 0.6382 0.3747; 0.1726 0.6198 0.6113; 0.1129 0.6431 0.8733; 0.0695 0.9024 0.1803; 0.1831 0.9128 0.4147; 0.0831 0.8938 0.6589; 0.1594 0.9205 0.9189; 0.3960 0.1307 0.1312; 0.3597 0.1162 0.3769; 0.3906 0.1010 0.6282; 0.3334 0.1285 0.8758; 0.3208 0.3687 0.1906; 0.4388 0.3556 0.4382; 0.3198 0.3473 0.6707; 0.4251 0.3598 0.9162; 0.4016 0.6341 0.0826; 0.3258 0.6227 0.3370; 0.3703 0.6242 0.8286; 0.3181 0.8609 0.1568; 0.4266 0.8387 0.4158; 0.3325 0.8268 0.6616; 0.4111 0.8700 0.9037; 0.6465 0.1357 0.1212; 0.6089 0.1298 0.3722; 0.6379 0.1364 0.6221; 0.5931 0.1408 0.8752; 0.5736 0.4022 0.1491; 0.6789 0.3810 0.4009; 0.5704 0.4046 0.6660; 0.6844 0.4100 0.9100; 0.6436 0.6402 0.1114; 0.5789 0.5974 0.3545; 0.6566 0.6107 0.5868; 0.6087 0.6600 0.8484; 0.5634 0.9004 0.1737; 0.6783 0.8965 0.4229; 0.5682 0.8892 0.6739; 0.6737 0.9130 0.9311; 0.9000 0.0992 0.1001; 0.8619 0.1028 0.3568; 0.8897 0.1065 0.6088; 0.8438 0.1272 0.8510; 0.8233 0.3402 0.1668; 0.9305 0.3378 0.4170; 0.8221 0.3500 0.6565; 0.9344 0.3430 0.9194; 0.8895 0.6040 0.1236; 0.8464 0.6099 0.3740; 0.9084 0.6219 0.6267; 0.8610 0.6155 0.8730; 0.8156 0.8365 0.1766; 0.9325 0.8464 0.4251; 0.8216 0.8472 0.6853; 0.9291 0.8566 0.9367"}}, "notes_on_the_results": {"doubts": ["Of two searches for the stress-free polar phase, before any neutral vacancy was added, the less distorted cell was kept, which lay 17% of the way to another phase or variant. The other, at 26%, was 27 meV per formula unit lower in r²SCAN+rVV10.", "In r²SCAN, the polar phase relaxed to a structure nearer to the monoclinic phase. It ended 0.22 Å rms from the pure monoclinic phase, with 0 atoms over 0.7 Å from its sites, and 29% of the way to the Pbcn phase.", "The cell that is listed as tetragonal is so only on average. It has distorted with the cell's own period, and only 29% of the Hf and Zr that could have eight bonds keep them. An undistorted tetragonal phase would lie higher.", "The cell that is listed as the best-oriented polar phase is strongly distorted, and lies 25% of the way to the monoclinic phase."]}, "run_times": ["one phase's search with PET-MAD, and its r²SCAN+rVV10 relaxations in our DFT code, 5 runs (94 atoms): 1,543 to 2,860 s each on 4 vCPUs (AMD EPYC).", "one phase's search with PET-MAD, and its r²SCAN+rVV10 relaxations in our DFT code, 5 runs (94 atoms): 2,446 to 3,570 s each on 8 vCPUs (AMD EPYC).", "tighter r²SCAN+rVV10 relaxations of the phases in our DFT code, 6 runs (94 atoms): 55 to 219 s each on 8 vCPUs (AMD EPYC 9755, Intel Xeon).", "one phase's r²SCAN+rVV10 relaxations in our DFT code as a clamped film, with starts and steps from PET-MAD, 6 runs (94 atoms): 179 to 1,231 s each on 8 vCPUs (AMD EPYC, AMD EPYC 9755, Intel Xeon).", "r²SCAN+rVV10 single points in our DFT code, with a search for lower electronic states and Bader charges (94 atoms): 1,146 s on 8 vCPUs (AMD EPYC 9755).", "the phases, bands and saddle relaxed again in r²SCAN, in our DFT code, with steps from PET-MAD (94 atoms): 616 s on 8 vCPUs (AMD EPYC 9755).", "tighter r²SCAN relaxations of the phases in our DFT code (94 atoms): 273 s on 8 vCPUs (AMD EPYC 9755).", "r²SCAN single points in our DFT code, with a search for lower electronic states (94 atoms): 425 s on 8 vCPUs (AMD EPYC 9755).", "the phases, bands and saddle relaxed again in PBEsol, in our DFT code, with steps from PET-MAD (94 atoms): 318 s on 8 vCPUs (AMD EPYC 9755).", "tighter PBEsol relaxations of the phases in our DFT code (94 atoms): 224 s on 8 vCPUs (AMD EPYC 9755).", "PBEsol single points in our DFT code, with a search for lower electronic states (94 atoms): 121 s on 8 vCPUs (AMD EPYC 9755).", "the phases, bands and saddle relaxed again in LDA, in our DFT code, with steps from PET-MAD (94 atoms): 431 s on 8 vCPUs (AMD EPYC 9755).", "tighter LDA relaxations of the phases in our DFT code (94 atoms): 213 s on 8 vCPUs (AMD EPYC 9755).", "LDA single points in our DFT code, with a search for lower electronic states (94 atoms): 127 s on 8 vCPUs (AMD EPYC 9755).", "HSE06 single points in our DFT code, with a search for lower electronic states (94 atoms): 45 s on one H100."]}